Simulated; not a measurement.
{"formula": "La4O4BrCl3", "space_group": "P4mm", "property": "spin–orbit splittings at the band edges", "method": {"name": "r²SCAN with spin–orbit coupling", "program": "dft", "known_error": "In our tests on 11 semiconductors with no atom heavier than tellurium, r²SCAN's split-off energies were typically 5% under the measured ones (in Carrier and Wei, arXiv:cond-mat/0403409), while its gaps are usually too narrow, and its spin splittings have had only one test against measurement (Sakano et al., arXiv:1205.3005)."}, "notes": ["The bands, and so the gap, were made self-consistent with spin–orbit coupling, with no atom moved.", "The remaining notes are on the crystal's structure and ground state.", "The gap in r²SCAN is typically 20 to 30% too narrow, by our tests."], "values": {"r²SCAN_gap_without_the_coupling_eV": 4.46, "r²SCAN_gap_with_the_coupling_eV": 4.38, "valence_top_at": "Γ", "conduction_bottom_at": "Γ", "valence_spin_splitting_meV": 0, "valence_spin_splitting_coefficient_α_eV_Å": "under 0.05", "conduction_spin_splitting_meV": 0, "conduction_spin_splitting_coefficient_α_eV_Å": "under 0.05"}, "structure": {"cell": {"a": 4.124, "c": 14.239}, "sites": [["La", "1a", 0, 0, 0], ["La", "1a", 0, 0, 0.4871], ["La", "1b", 0.5, 0.5, 0.1696], ["La", "1b", 0.5, 0.5, 0.6571], ["O", "2c", 0.5, 0, 0.0855], ["O", "2c", 0.5, 0, 0.5727], ["Br", "1a", 0, 0, 0.7639], ["Cl", "1a", 0, 0, 0.2656], ["Cl", "1b", 0.5, 0.5, 0.3938], ["Cl", "1b", 0.5, 0.5, 0.9049]], "relaxed_in": "r²SCAN", "starting_structure": "a calculated one from the Materials Project"}, "ground_state": {"method": "r²SCAN", "program": "dft", "energy_above_hull_meV_per_atom": 3, "magnetic_order": "none"}, "notes_on_the_results": {"notes": ["Without the coupling, neither edge is a threefold level that lies clear of the other bands, so no split-off energy is given.", "Spins at the valence edge: the band's two branches lie within 1 meV of each other. Near Γ they have no splitting that is linear in k, or one with a coefficient under 0.05 eV Å.", "Spins at the conduction edge: the band's two branches lie within 1 meV of each other. Near Γ they have no splitting that is linear in k, or one with a coefficient under 0.05 eV Å."]}, "run_times": {"this_property": ["r²SCAN+SOC single point with band energies (12 atoms, 36 k-points, with a search for the band edges over many further k-points): 71 s on 16 vCPUs (Intel Xeon)."]}}